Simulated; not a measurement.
{"formula": "ScNbO4", "space_group": "Pnc2", "property": "point defect", "of": {"defect": "Zr on Sc's site"}, "method": {"name": "r²SCAN supercell at one k-point, searched from several starting structures in PBEsol, corrected for its size, and set against HSE06's band edges", "program": "VASP 6.6.1, with our DFT code for the band edges and the permittivity, and pydefect 0.10.1 for the correction"}, "notes": ["Charges from +1 to −1 were calculated, in a supercell of 96 atoms whose images lie 11.2 Å apart. There, at one mean-value k-point, away from Γ, VASP relaxed ten defect structures with PBEsol, and then, with r²SCAN, the best at each charge that the defect held. A relaxation stops, often at its first step in the second functional, once it is predicted to gain under 4 meV more in the first or 8 meV in the second, and that gain is counted. One that runs out of steps may have up to 50 meV left. The size correction (after Kumagai and Oba) uses a static permittivity of 18 to 29 by axis.", "Only the nearest neighbours are listed, so longer bonds may be left out. In such a compound of Nb, HSE06's gap may be too wide as well as too narrow, and the levels' depths err with it. The edges' error also passes into the formation energies of charged states, and of those with a shallow or localised carrier.", "The remaining notes are on the crystal's structure and ground state.", "In a wide-gap oxide of Ti, V, Nb, Ta, Mo or W, the gap in r²SCAN is typically 0 to 15% below the measured edge of absorption, by our tests."], "caution": "Some of these results are doubtful; see the notes after them.", "values": {"host_band_gap_eV": 4.92, "stable_charges": [1, 0], "further_charges_may_be_stable": true, "transition_levels": [{"charges": "+1/0", "above_valence_band_eV": 4.17, "below_conduction_band_eV": 0.75, "kind": "electron localised at the defect"}], "formation_energy_with_fermi_level_at_valence_band_top_eV": {"+1": -3.79, "0": 0.38}, "formation_energy_with_fermi_level_in_mid_gap_eV": -1.33, "growth_for_these_energies": {"favours_the_defect": "most", "chemical_potentials_from_elements_at_0_K_eV": {"Zr": -4.18, "Sc": -4.66}, "in_equilibrium_with": ["solid NbO₂ from the Materials Project", "solid ZrO₂ from the Materials Project"]}, "unpaired_electrons": {"+1": 0, "0": 1}, "capture_of_a_carrier": {"charge_before": 0, "captures": "hole", "zero_phonon_line_eV": 4.17, "relaxation_energy_eV": 0.79, "mean_phonon_energy_meV": 82, "huang_rhys_factor": 9.7, "classical_barrier_to_nonradiative_capture_eV": 3.59, "emission_peak_if_radiative_eV": 3.37, "emission_width_at_300_K_eV": 0.62}}, "structure": {"cell": {"a": 5.104, "b": 4.813, "c": 5.705}, "sites": [["Sc", "2a", 0, 0, 0], ["Nb", "2b", 0.5, 0, 0.3667], ["O", "4c", 0.189, 0.2115, 0.2853], ["O", "4c", 0.337, 0.7397, 0.5658]], "relaxed_in": "r²SCAN", "starting_structure": "a calculated one from the Alexandria database"}, "ground_state": {"method": "r²SCAN", "program": "our DFT code", "energy_above_hull_meV_per_atom": 14, "magnetic_order": "none"}, "notes_on_the_results": {"notes": ["Aligned by the mean electrostatic potential, HSE06's valence-band top lies 0.71 eV below r²SCAN's, and its conduction-band bottom 0.43 eV above r²SCAN's, whose gap is 3.78 eV with the supercell's settings. Unless it is said below, a deep level stays put while those edges move, so its depth changes by that edge's shift.", "At the level (+1/0) the electron is localised on a single Nb (one with 6 O neighbours). Its energy is taken from the orbital that it fills, in the distorted cell with that orbital empty, since r²SCAN would spread it out, and moves with the conduction-band bottom from r²SCAN to HSE06. It isn't known whether the defect can turn negative, since no starting structure put a second electron into the first one's distortion.", "At a charge of +1, it has 6 O at 2.04 to 2.16 Å, where Sc had 6 O at 2.09 to 2.15 Å. At a charge of 0 the defect has the localised electron. 71% of its orbital is on one Nb. The Nb's 6 bonds to O, of 1.89 to 2.23 Å, change by between −0.02 and +0.12 Å.", "At a charge of 0 the defect can capture a hole from the valence-band top, which frees 4.17 eV. The atoms then move, by 1.5 amu^½ Å in mass-weighted distance, and give 0.79 eV to phonons, so the emission peaks at 3.37 eV. Of that relaxation, 0.27 eV is the correction for the cell's size, mostly for the ions' polarisation beyond it. The motion and its forces are only those within the cell. By the forces that set off that motion, the phonons' mean energy is 82 meV, and so the Huang–Rhys factor is 9.7. That makes the band 0.60 eV wide at half its height in the cold, and 0.62 eV at 300 K. The two states' parabolas cross 3.6 eV up, which is the classical barrier to capture without light. Any error in HSE06's gap passes into these energies. Stiff modes rule the phonons' mean energy, so the Huang–Rhys factor is a lower bound. This isn't the light of a transition within Zr's own d or f shells, which wasn't calculated. The hole is taken from its band's edge, though by this method it first traps itself in this crystal, by 0.66 eV, which would lower the zero-phonon line by as much. In our tests in GaN, this method's emission peaks were 0.15 to 0.9 eV too low.", "Where Zr has a partly filled d or f shell, its levels are less sure, since r²SCAN misplaces such a shell. At a charge of −1 the extra electrons spread widely from each of the search's usual starting structures that settled in PBEsol, whose conduction band lies too low. A DX centre isn't ruled out.", "By this method an electron also traps itself in the perfect crystal, by 0.51 eV, so no more than the rest of its depth binds it to the defect.", "O₂ is taken as no richer than at 1000 K and 1 bar, and all else is at 0 K. With the Fermi level less than 3.79 eV above the valence-band top its energy is below zero, so it would form until it had pushed the Fermi level back.", "The remaining notes are on the crystal's structure and ground state.", "The crystal lies 14 meV per atom above another structure of this formula, one from the Materials Project in space group P2/c."], "on_the_method": {"known_error": "Twenty donors' levels were 0.15 eV from measured ones on average, but the seven deeper than 0.1 eV were 0.4 off and the worst 1.4; formation energies were 0.5 eV off for Schottky and Frenkel pairs, nearly all in halides, and a like calculation of neutral oxygen vacancies was 0.8 eV off."}}, "run_times": {"this_property": ["Our DFT code, r²SCAN single point (12 atoms, 72 k-points): 8 s on 4 vCPUs (AMD EPYC).", "Our DFT code, HSE06 single point with band energies (12 atoms, 36 k-points, bands at 2 k-points): 35 s on 16 vCPUs (AMD EPYC).", "Our DFT code, r²SCAN single point with band energies (12 atoms, 128 k-points, bands at 4 k-points): 10 s on 4 vCPUs (AMD EPYC).", "Our DFT code, r²SCAN DFPT Γ-point phonons, permittivity and Born charges with their ground state (12 atoms, 72 k-points, further k-points of its own for the field's response): 21 s on 16 vCPUs (AMD EPYC).", "pydefect, finite-size charge corrections, 16 runs: 2 to 4 s each on 4 vCPUs (AMD EPYC), summing to 42 s.", "Its runs, timed or not, include those on the perfect crystal, and any on an element, but not those behind its hull of competing phases."]}}